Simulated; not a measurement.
{"formula": "NaScCl4", "space_group": "C2/c", "property": "spin–orbit splittings at the band edges", "method": {"name": "r²SCAN with spin–orbit coupling", "program": "dft", "known_error": "In our tests on 11 semiconductors with no atom heavier than tellurium, r²SCAN's split-off energies were typically 5% under the measured ones (in Carrier and Wei, arXiv:cond-mat/0403409), while its gaps are usually too narrow, and its spin splittings have had only one test against measurement (Sakano et al., arXiv:1205.3005)."}, "notes": ["The bands, and so the gap, were made self-consistent with spin–orbit coupling, with no atom moved.", "The crystal has an inversion, which with time reversal keeps every level twofold, so no band's spins are split.", "Coordinates of k are in the reciprocal axes of the conventional cell.", "The remaining notes are on the crystal's structure and ground state.", "The gap of a halide in r²SCAN+rVV10 is typically 25 to 35% too narrow, by our tests."], "values": {"r²SCAN_gap_without_the_coupling_eV": 3.95, "r²SCAN_gap_with_the_coupling_eV": 3.95, "valence_top_at": "zone-boundary point k = (0, 1, 0)", "conduction_bottom_at": "near k = (0.1, 1, −0.53)", "valence_spin_splitting_meV": 0, "valence_spin_splitting_coefficient_α_eV_Å": 0, "conduction_spin_splitting_meV": 0, "conduction_spin_splitting_coefficient_α_eV_Å": 0}, "structure": {"cell": {"a": 7.293, "b": 15.343, "c": 6.414, "beta": 122.44}, "sites": [["Na", "4e", 0, 0.1975, 0.25], ["Sc", "4e", 0, 0.9323, 0.25], ["Cl", "8f", 0.2241, 0.0543, 0.2129], ["Cl", "8f", 0.2408, 0.1745, 0.7493]], "relaxed_in": "r²SCAN+rVV10", "starting_structure": "a calculated one from the Alexandria database"}, "ground_state": {"method": "r²SCAN+rVV10", "program": "dft", "energy_above_hull_meV_per_atom": 27, "magnetic_order": "none"}, "notes_on_the_results": {"notes": ["Without the coupling, neither edge is a threefold level that lies clear of the other bands, so no split-off energy is given.", "The remaining notes are on the crystal's structure and ground state.", "Another structure of this formula, a measured one (COD 8103977) in space group Pbcn, lies 26 meV per atom below the crystal."]}, "run_times": {"this_property": ["r²SCAN single point, 2 runs (12 atoms): 11 s (40 k-points) and 21 s (120 k-points) on 4 vCPUs (Intel Xeon).", "r²SCAN single point with band energies, 2 runs (12 atoms, 40 k-points): 9 s (bands at 56 k-points) and 13 s (bands at 99 k-points) on 16 vCPUs (Intel Xeon).", "r²SCAN single point with band energies (12 atoms, 40 k-points, bands at 39 k-points): 19 s on 4 vCPUs (Intel Xeon).", "r²SCAN+SOC single point with band energies (12 atoms, 40 k-points, with a search for the band edges over many further k-points): 17 s on 16 vCPUs (Intel Xeon).", "Together these used 14 vCPU-minutes."]}}